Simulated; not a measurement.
{"formula": "Rh2WO6", "space_group": "P4_2/mnm", "property": "Bader charges", "method": {"name": "r²SCAN, with Bader's analysis of the density", "program": "our DFT code", "known_error": "In our tests on over 100 crystals, our DFT code's and VASP's mean charges of an element differed by 0.01 e in the median, and by about 0.3 e at most, in perchlorates, where our DFT code's match a calculation with all the electrons."}, "notes": ["A Bader charge is not an oxidation state: in a salt it's usually smaller, and in an alloy it also counts how the atoms share the space.", "Our own script averages the atoms' charges, and gives any maximum of the density on a bond between two like atoms of a non-metal or metalloid to those atoms.", "Electrons between the atoms, as in an electride, count as an atom's unless the density has a maximum there.", "The values leave out spin–orbit coupling."], "caution": "The crystal's structure or ground state is in some doubt; see the notes after the results.", "values": {"mean_charges_e": {"Rh": 1.51, "W": 3.09, "O": -1.02}, "mean_basin_volumes_Å3": {"Rh": 11.5, "W": 8.8, "O": 10.9}}, "structure": {"cell": {"a": 4.619, "c": 9.093}, "sites": [["Rh", "4e", 0, 0, 0.3318], ["W", "2a", 0, 0, 0], ["O", "4f", 0.2999, 0.2999, 0], ["O", "8j", 0.3041, 0.3041, 0.344]], "relaxed_in": "r²SCAN", "starting_structure": "a calculated one from the Materials Cloud three-dimensional crystals database, as copied in the data set Massive Atomic Diversity"}, "ground_state": {"method": "r²SCAN", "program": "our DFT code", "energy_above_hull_meV_per_atom": 0, "magnetic_order": "none"}, "notes_on_the_results": {"notes": ["The remaining notes are on the crystal's structure and ground state.", "The ground state's bands, in r²SCAN, touch or overlap only slightly, and that functional can close a real gap."]}, "run_times": {"this_property": ["Our DFT code, r²SCAN single point with Bader charges (18 atoms, 486 k-points): 36 s on 4 vCPUs (AMD EPYC)."]}}